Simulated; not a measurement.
{"formula": "K2CdSnCl6", "space_group": "R3", "property": "refractive index and optical absorption", "method": {"name": "r²SCAN+rVV10 by independent particles, moved to HSE06's gap, without excitons, local fields, phonons or spin–orbit coupling", "program": "dft", "known_error": "In our tests on 54 crystals with direct gaps over 1.2 eV, it missed the refractive index measured below the gap by 3% on average, while Abbe numbers were about a quarter too high, and absorption near the edge was often only half the measured."}, "notes": ["The onsets share the error of HSE06's gap. In our tests on 31 oxides and halides of Zn, Cd, Ga, In, Ge, Sn or Sb, HSE06's gap was nearly always narrower than the measured one, by 0.55 eV on average.", "Coordinates of k are in the reciprocal axes of the conventional cell.", "The remaining notes are on the crystal's structure and ground state.", "The gap of a halide in r²SCAN+rVV10 is typically 25 to 35% too narrow, by our tests."], "structure": {"cell": {"a": 7.456, "c": 18.014}, "sites": [["K", "3a", 0, 0, 0], ["K", "3a", 0, 0, 0.5002], ["Cd", "3a", 0, 0, 0.7273], ["Sn", "3a", 0, 0, 0.2281], ["Cl", "9b", 0.0051, 0.4121, 0.4692], ["Cl", "9b", 0.0863, 0.7304, 0.3059]], "relaxed_in": "r²SCAN+rVV10", "starting_structure": "a calculated one from the Alexandria database"}, "values": {"refractive_index_at_long_wavelengths": 1.87, "electronic_permittivity": 3.48, "refractive_index_at_589_nm": 1.94, "refractive_index_at_589_nm_by_polarisation": {"across c": 1.95, "along c": 1.92}, "birefringence_at_long_wavelengths": 0.022, "birefringence_at_589_nm": 0.023, "abbe_number": 15, "onset_of_direct_absorption_at_1_per_μm_eV": 3.73, "onset_above_band_gap_eV": 0.54, "onset_of_direct_absorption_at_10_per_μm_eV": 3.75, "direct_absorption_at_589_nm_per_μm": 0, "efficiency_of_an_ideal_solar_cell_0.5_μm_thick_by_direct_absorption_percent": 0.4}, "ground_state": {"method": "r²SCAN+rVV10", "program": "dft", "energy_above_hull_meV_per_atom": 46, "magnetic_order": "none"}, "notes_on_the_results": {"notes": ["Every transition is moved up by 0.57 eV, which makes the least direct gap 3.73 eV, as in HSE06. The band gap in HSE06 is 3.20 eV, and without phonons nothing is absorbed between the two.", "The transition across r²SCAN+rVV10's least direct gap, at the zone-boundary point k = (0.5, 0, 0.5), is allowed: its Kane energy 2|p|²/m is 2.37 eV, as a mean over polarisations (3.1 across c and 0.93 along c).", "Up to 11 eV, the mean ε₂, smoothed by 0.1 eV, has peaks of 3.8 at 3.9 eV, 2.7 at 5.2 eV, 4.1 at 6.8 eV and 4.3 at 10.0 eV.", "Sunlight (AM1.5G) offers 1.1 mA/cm² above the band gap of 3.20 eV, of which a film 500 nm thick on a mirror, with no reflection at its front, absorbs 0.1 by direct transitions. With only the radiative loss of a perfect absorber with that gap, a film's efficiency would be 0.4%. With so indirect a gap a real film also absorbs with a phonon's help, as silicon does, and could be far more efficient."]}, "run_times": {"this_property": ["HSE06 single point with band energies, 2 runs (10 atoms, 3×3×3 k-mesh): 25 s (bands at 1 k-point) and 29 s (bands at 3 k-points) on 16 vCPUs (Intel Xeon).", "r²SCAN+rVV10 single point with independent-particle optics (10 atoms, 4×4×4 k-mesh, 99 bands, k·p interpolation between the k-points): 70 s on 4 vCPUs (Intel Xeon).", "r²SCAN+rVV10 single point with independent-particle optics (10 atoms, 4×4×4 k-mesh, 1 k-point for the optics, 22 empty bands): 37 s on 4 vCPUs (Intel Xeon).", "Together these used 22 vCPU-minutes."]}}